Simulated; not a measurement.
{"formula": "NbI2F2", "space_group": "Immm", "property": "effective masses", "method": {"name": "r²SCAN+rVV10 without spin–orbit coupling or phonons, as the bare bands' conductivity masses, averaged over each edge's carriers at 300 K", "program": "The DFT code and BoltzTraP2 26.3.1"}, "notes": ["A carrier's mass is the harmonic mean over directions.", "The distance to the next band is the least at one k-point, among the states within 0.1 eV of the edge.", "Spin–orbit coupling on its heavy atoms can change the masses markedly.", "Values are capped at 50 mₑ. A heavier mass is only rough, and the interpolation's noise can make it far too light.", "Coordinates of k are in the reciprocal axes of the conventional cell.", "The remaining notes are on the crystal's structure and ground state.", "The gap of a halide in r²SCAN+rVV10 is typically 25 to 35% too narrow, by our tests."], "caution": "Some of these results are doubtful; see the notes after them.", "values": {"electron_mass_mₑ": 4.1, "electron_masses_by_direction_mₑ": {"along c": 2.8, "along a": 4.9, "along b": 5.8}, "electron_density_of_states_mass_mₑ": 5.8, "effective_density_of_conduction_states_at_300_K_per_cm3": 3.5e+20, "conduction_bottom_at": "Γ", "distance_to_the_next_conduction_band_eV": 0.15, "hole_mass_mₑ": 2.9, "hole_masses_by_direction_mₑ": {"along a": 1.6, "along c": 2.3, "along b": "over 50"}, "hole_density_of_states_mass_mₑ": 7.0, "effective_density_of_valence_states_at_300_K_per_cm3": 4.7e+20, "valence_top_at": "zone-boundary point k = (0, 0.5, 0.5)", "distance_to_the_next_valence_band_eV": 0.09}, "structure": {"cell": {"a": 7.484, "b": 8.146, "c": 8.401}, "sites": [["Nb", "4e", 0.2089, 0, 0], ["I", "4i", 0, 0, 0.2703], ["I", "4j", 0.5, 0, 0.226], ["F", "8n", 0.2187, 0.2309, 0]], "relaxed_in": "r²SCAN+rVV10", "starting_structure": "a calculated one from the Open Quantum Materials Database"}, "ground_state": {"method": "r²SCAN+rVV10", "program": "dft", "energy_above_hull_meV_per_atom": 0, "magnetic_order": "none"}, "notes_on_the_results": {"notes": ["Holes, whose edge lies at the zone-boundary point k = (0, 0.5, 0.5): 1.62 mₑ along a, 2.32 along c and 1900 along b, with a harmonic mean of 2.86. Their density-of-states mass, with all bands and valleys, is 7.02 mₑ. At the edge's own wavevector, the next band lies 0.76 eV lower. Among the states within 0.1 eV of the edge, that vertical distance falls to about 0.09 eV.", "With spin–orbit coupling the conduction bottom is at a point near k = (0.17, 0, 0), so the electrons' masses may differ from these."], "on_the_method": {"known_error": "We have no test on bands as narrow as its electrons', whose masses depend strongly on the functional, and whose real carriers often hop as small polarons, while in our tests the holes' masses of nine semiconductors were 13% off HSE06's."}}, "run_times": {"this_property": ["r²SCAN+rVV10 single point with band energies, 2 runs (10 atoms, 32 k-points): 12 s (bands at 2 k-points) and 18 s (bands at 46 k-points) on 4 vCPUs (Intel Xeon).", "r²SCAN+rVV10 single point with band energies, 4 runs (10 atoms, 32 k-points): from 12 s (bands at 269 k-points) to 19 s (bands at 320 k-points) on 16 vCPUs, summing to 63 s.", "BoltzTraP2, band interpolation and Boltzmann transport (10 atoms, 5 bands, 435 irreducible k-points): 6 s on 4 vCPUs (Intel Xeon).", "Together these used 19 vCPU-minutes."]}}